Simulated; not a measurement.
{"series": "Responses to fields and strains: Hf0.5Zr0.5O2 with 2 Al on cation sites and 1 anion vacancy, in a cell of 32 formula units, as a (111) film", "what_changes": "the strain", "about": "These values are gathered from the members' own records, and the series may have further members that aren't given here. A pair of members is compared in the methods that have both. The methods disagree on it if two put it in opposite orders, each by more than any stated margin, and it's otherwise too close to tell if one is within that margin. Signs are counted likewise. A percentage is null where the mean size is within the margin. Agreement between methods doesn't show that they're right.", "quantities": [{"quantity": "the polar phase's static permittivity normal to the film", "methods_and_checks": ["DFT, for one domain at 0 K, from structures that the learned potential PET-MAD proposed. Each functional has its own relaxations. Against measurements, the static permittivity of stress-free cells in r²SCAN+rVV10 had errors of −31 to +145% (8 values) in HfO2 and its alloys and −11 to +27% (6 values) in ZrO2 and its alloys."], "agreement": {"margin": 0.3, "all methods": {"on_each_pair's_order": {"agree": 3, "disagree": 1, "too_close_to_tell": 6}}, "r²SCAN against r²SCAN+rVV10": {"on_each_pair's_order": {"agree": 5, "disagree": 0, "too_close_to_tell": 5}, "mean_difference": 0.54, "mean_absolute_difference_as_percent_of_the_mean_size": 2.0}, "PBEsol against r²SCAN+rVV10": {"on_each_pair's_order": {"agree": 0, "disagree": 1, "too_close_to_tell": 2}, "mean_difference": 1.3, "mean_absolute_difference_as_percent_of_the_mean_size": 4.9}, "LDA against r²SCAN+rVV10": {"on_each_pair's_order": {"agree": 0, "disagree": 0, "too_close_to_tell": 3}, "mean_difference": 0.1, "mean_absolute_difference_as_percent_of_the_mean_size": 0.4}}}, {"quantity": "the polar phase's e33, in C/m²", "methods_and_checks": ["DFT, for one domain at 0 K, from structures that the learned potential PET-MAD proposed. Each functional has its own relaxations. Signs are for an axis along the polarisation, as counted from the fluorite structure. This quantity wasn't checked against measurements in HfO2 or ZrO2."], "agreement": {"margin": 0.015, "all methods": {"on_each_pair's_order": {"agree": 8, "disagree": 2}}, "r²SCAN against r²SCAN+rVV10": {"on_each_pair's_order": {"agree": 8, "disagree": 2}, "mean_difference": 0.156, "mean_absolute_difference_as_percent_of_the_mean_size": 11.8}, "PBEsol against r²SCAN+rVV10": {"on_each_pair's_order": {"agree": 3, "disagree": 0}, "mean_difference": 0.0533, "mean_absolute_difference_as_percent_of_the_mean_size": 4.7}, "LDA against r²SCAN+rVV10": {"on_each_pair's_order": {"agree": 3, "disagree": 0}, "mean_difference": -0.00333, "mean_absolute_difference_as_percent_of_the_mean_size": 4.1}}}, {"quantity": "the polar phase's d33 with its plane clamped, in pm/V", "methods_and_checks": ["DFT, for one domain at 0 K, from structures that the learned potential PET-MAD proposed. Each functional has its own relaxations. Signs are for an axis along the polarisation, as counted from the fluorite structure. This quantity wasn't checked against measurements in HfO2 or ZrO2."], "agreement": {"margin": 0.05, "all methods": {"on_each_pair's_order": {"agree": 10, "disagree": 0}}, "r²SCAN against r²SCAN+rVV10": {"on_each_pair's_order": {"agree": 10, "disagree": 0}, "mean_difference": -0.44, "mean_absolute_difference_as_percent_of_the_mean_size": 16.8}, "PBEsol against r²SCAN+rVV10": {"on_each_pair's_order": {"agree": 3, "disagree": 0}, "mean_difference": 0.0133, "mean_absolute_difference_as_percent_of_the_mean_size": 9.8}, "LDA against r²SCAN+rVV10": {"on_each_pair's_order": {"agree": 3, "disagree": 0}, "mean_difference": 1.12, "mean_absolute_difference_as_percent_of_the_mean_size": 27.0}}}, {"quantity": "the tetragonal phase's static permittivity normal to the film, with its fourfold axis at about 55° to the film's normal", "methods_and_checks": ["DFT, for one domain at 0 K, from structures that the learned potential PET-MAD proposed. Each functional has its own relaxations. Against measurements, the static permittivity of stress-free cells in r²SCAN+rVV10 had errors of −31 to +145% (8 values) in HfO2 and its alloys and −11 to +27% (6 values) in ZrO2 and its alloys."], "agreement": {"margin": 0.4, "all methods": {"on_each_pair's_order": {"agree": 10, "disagree": 11}}, "r²SCAN against r²SCAN+rVV10": {"on_each_pair's_order": {"agree": 20, "disagree": 1}, "mean_difference": 3.96, "mean_absolute_difference_as_percent_of_the_mean_size": 18.6}, "PBEsol against r²SCAN+rVV10": {"on_each_pair's_order": {"agree": 21, "disagree": 0}, "mean_difference": 1.47, "mean_absolute_difference_as_percent_of_the_mean_size": 6.0}, "LDA against r²SCAN+rVV10": {"on_each_pair's_order": {"agree": 10, "disagree": 10, "too_close_to_tell": 1}, "mean_difference": 8.27, "mean_absolute_difference_as_percent_of_the_mean_size": 31.7}}}, {"quantity": "the monoclinic phase's static permittivity normal to the film, with its long axis (when stress-free) at about 55° to the film's normal, its twofold axis at about 55° to the film's normal and the normal within its acute angle"}, {"quantity": "the monoclinic phase's static permittivity normal to the film, with its long axis (when stress-free) at about 55° to the film's normal, its twofold axis at about 55° to the film's normal and the normal within its obtuse angle"}]}